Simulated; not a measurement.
{"formula": "Ca3Co4As4", "space_group": "I-43m", "property": "electric field gradients and quadrupole couplings", "method": {"name": "r²SCAN", "program": "dft", "known_error": "In our tests on 74 crystals, none a known magnet or with a U, 83 quadrupole couplings lay typically 10% from the measured ones, but small ones can be far off, and in four salts with nearly degenerate d orbitals Fe's Mössbauer splittings were mostly 1.6 to 3 times too large."}, "notes": ["The gradients are for atoms at rest. Vzz is the tensor's principal value of largest size. A coupling is the size of eQVzz/h, for the isotope's tabulated quadrupole moment Q (Stone, IAEA, INDC(NDS)-0833, 2021).", "The gradients are those of the magnetic state, whose order, uneven filling of the orbitals or slight distortion can give a site a gradient or an asymmetry that the structure's symmetry forbids. Where it makes a site's atoms differ, the largest is given. An NQR line leaves out the hyperfine field of that order, which would split it.", "The remaining notes are on the crystal's structure and ground state.", "r²SCAN puts the magnetic metals Cr, Fe and Co too low in energy beside many of their compounds, so one that has been made can seem unstable, most of all where that element is among its competing phases.", "r²SCAN can give a metal moments that are too large, or that the real one lacks, and can choose the wrong order."], "caution": "Some of these results are doubtful; see the notes after them.", "values": {"sites": {"Ca": {"Vzz_1e21_V_per_m2": -5.81, "asymmetry": 0.0, "isotope": "43Ca", "quadrupole_coupling_size_MHz": 5.73, "highest_NQR_line_MHz": 1.23}, "Co": {"Vzz_1e21_V_per_m2": 0.52, "asymmetry": 0.0, "isotope": "59Co", "quadrupole_coupling_size_MHz": 5.24, "highest_NQR_line_MHz": 1.12}, "As": {"Vzz_1e21_V_per_m2": -6.74, "asymmetry": 0.0, "Vzz_axis": "along ⟨111⟩ (towards a neighbouring Co)", "isotope": "75As", "quadrupole_coupling_size_MHz": 50.7, "highest_NQR_line_MHz": 25.3}}}, "structure": {"cell": {"a": 7.257}, "sites": [["Ca", "6b", 0, 0.5, 0.5], ["Co", "8c", 0.1293, 0.1293, 0.1293], ["As", "8c", 0.312, 0.312, 0.312]], "relaxed_in": "r²SCAN", "starting_structure": "a calculated one from the Alexandria database"}, "ground_state": {"method": "r²SCAN", "program": "dft", "energy_above_hull_meV_per_atom": 77, "magnetic_order": "antiferromagnetic"}, "notes_on_the_results": {"notes": ["Among the atoms of As, Vzz lies along 4 different directions.", "By Löwdin's projections, As's p orbital along the axis of Vzz holds 1.35 electrons, and the two across it 1.31 each on average. These counts move charge from anions to cations, so they compare only between sites with like neighbours, and to about 0.03 electron. In our tests an imbalance of under 0.2 electron followed the gradient poorly.", "At Ca and Co, a coarser mesh of k-points may change the gradient by up to a quarter, or by 0.04 × 10²¹ V/m² where it is small."]}, "run_times": {"this_property": ["r²SCAN single point with electric field gradients, 2 runs (22 atoms, spin-polarised): 42 s (256 k-points) and 58 s (500 k-points) on 16 vCPUs (AMD EPYC).", "r²SCAN single point (22 atoms, 256 k-points, spin-polarised): 49 s on 16 vCPUs (AMD EPYC).", "Together these used 40 vCPU-minutes."]}}